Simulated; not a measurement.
{"formula": "K2Cu2Cl7", "space_group": "P-1", "property": "Bader charges", "method": {"name": "r²SCAN+rVV10, with Bader's analysis of the density", "program": "our DFT code", "known_error": "In our tests on over 100 crystals, our DFT code's and VASP's mean charges of an element differed by 0.01 e in the median, and by about 0.3 e at most, in perchlorates, where our DFT code's match a calculation with all the electrons."}, "notes": ["Sites are numbered by element in the order of the structure's list, and are given only where an element's atoms differ by 0.05 e or more.", "A Bader charge is not an oxidation state: in a salt it's usually smaller, and in an alloy it also counts how the atoms share the space.", "Our own script averages the atoms' charges, and gives any maximum of the density on a bond between two like atoms of a non-metal or metalloid to those atoms.", "The remaining notes are on the crystal's structure and ground state.", "r²SCAN+rVV10 can choose the wrong magnetic order, or give one to a crystal that really has none."], "caution": "The crystal's structure or ground state is in some doubt; see the notes after the results.", "structure": {"cell": {"a": 4.074, "b": 8.132, "c": 8.517, "alpha": 111.87, "beta": 89, "gamma": 91.14}, "sites": [["K", "2i", 0.1933, 0.3142, 0.6963], ["Cu", "2i", 0.3314, 0.1828, 0.211], ["Cl", "1a", 0, 0, 0], ["Cl", "2i", 0.3274, 0.3816, 0.0945], ["Cl", "2i", 0.3105, 0.9855, 0.3275], ["Cl", "2i", 0.2611, 0.6719, 0.6122]], "relaxed_in": "r²SCAN+rVV10", "starting_structure": "a calculated one from the Alexandria database"}, "values": {"mean_charges_e": {"K": 0.87, "Cu": 1.01, "Cl": -0.54}, "charges_of_unlike_sites_e": {"Cl1": -0.48, "Cl2": -0.55, "Cl3": -0.54, "Cl4": -0.55}, "mean_basin_volumes_Å3": {"K": 20.3, "Cu": 11.2, "Cl": 28.4}}, "ground_state": {"method": "r²SCAN+rVV10", "program": "our DFT code", "energy_above_hull_meV_per_atom": 60, "magnetic_order": "antiferromagnetic"}, "notes_on_the_results": {"notes": ["The remaining notes are on the crystal's structure and ground state.", "The crystal's relaxation moved far from the starting structure.", "In r²SCAN+rVV10, a gap as narrow as this crystal's is often half the real one, or less."]}, "run_times": {"this_property": ["Our DFT code, r²SCAN+rVV10 single point with Bader charges (22 atoms, 80 k-points, spin-polarised): 2.2 min on 16 vCPUs (Intel Xeon)."]}}